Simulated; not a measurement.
{"formula": "Sc8PdCu2", "space_group": "C2/m", "property": "Bader charges", "method": {"name": "r²SCAN, with Bader's analysis of the density", "program": "our DFT code", "known_error": "In our tests on over 100 crystals, our DFT code's and VASP's mean charges of an element differed by 0.01 e in the median, and by about 0.3 e at most, in perchlorates, where our DFT code's match a calculation with all the electrons."}, "notes": ["Sites are numbered by element in the order of the structure's list, and are given only where an element's atoms differ by 0.05 e or more.", "A Bader charge is not an oxidation state: in a salt it's usually smaller, and in an alloy it also counts how the atoms share the space.", "Our own script averages the atoms' charges, and gives any maximum of the density on a bond between two like atoms of a non-metal or metalloid to those atoms.", "Electrons between the atoms, as in an electride, count as an atom's unless the density has a maximum there."], "caution": "The crystal's structure or ground state is in some doubt; see the notes after the results.", "values": {"mean_charges_e": {"Sc": 1.17, "Pd": -3.39, "Cu": -3.0}, "charges_of_unlike_sites_e": {"Sc1": 0.99, "Sc2": 1.31, "Sc3": 1.17, "Sc4": 1.23}, "mean_basin_volumes_Å3": {"Sc": 14.8, "Pd": 40.3, "Cu": 34.0}}, "structure": {"cell": {"a": 16.02, "b": 4.738, "c": 6.309, "beta": 108.92}, "sites": [["Sc", "4i", 0.0938, 0, 0.4553], ["Sc", "4i", 0.1715, 0, 0.9778], ["Sc", "4i", 0.3038, 0, 0.6853], ["Sc", "4i", 0.4692, 0, 0.2184], ["Pd", "2a", 0, 0, 0], ["Cu", "4i", 0.3194, 0, 0.2922]], "relaxed_in": "r²SCAN", "starting_structure": "a calculated one from the Alexandria database"}, "ground_state": {"method": "r²SCAN", "program": "our DFT code", "energy_above_hull_meV_per_atom": 25, "magnetic_order": "antiferromagnetic", "kind_of_order_is_decided_in_this_method": false}, "notes_on_the_results": {"notes": ["The remaining notes are on the crystal's structure and ground state.", "The magnetic order is undecided, since the lowest states are too close to rank with confidence. DFT often gives a metal weak moments that the real one lacks, so this one's may not be real."]}, "run_times": {"this_property": ["Our DFT code, r²SCAN single point with Bader charges (22 atoms, 216 k-points, spin-polarised): 3.4 min on 16 vCPUs (AMD EPYC)."]}}